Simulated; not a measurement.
{"material": "Two layers of BN, parallel, under a vertical pressure of 8 GPa", "series": ["Two layers of BN, parallel: the vertical pressure changes"], "method": "Plane-wave PAW DFT in VASP, with static nuclei and a dipole correction, for a free-standing stack. It's relaxed in r²SCAN+rVV10 at 550 eV and 15×15 k-points, and again in each of rev-vdW-DF2, optB86b-vdW and LDA, on that method's own lattice. The lattice is the lone layer's. HSE06-D3(BJ) gives single points on the r²SCAN+rVV10 structures, at 450 eV and 12×12 k-points. Levels are generalised Kohn–Sham ones, on the mesh and the lines of symmetry, or for HSE06 on its mesh and at the main method's edges and valleys. Spin–orbit coupling is left out unless it's named, and starts with spin were tried in r²SCAN+rVV10. Each layer's type of structure is assumed, and it may never have been made in that form. The whole upper layer is shifted along the cell's long diagonal, and at each shift only its mean place in the plane is held. Each stacking keeps its symmetry, which in the hollows is threefold. Barriers and stresses are read from a Fourier series through those energies and slopes. The pressure is a constant force on the outermost atoms, whose work the energies include. Real bilayers switch by moving their walls, so the barrier gives no coercive field. The FFT grids are set by hand, so that compared runs share them, and VASP warns wherever one is under its accurate size.", "definitions": "In the eclipsed stacking the facing anions lie over each other, and the hollow ones are a third and two thirds of the cell's long diagonal from it. A stacking's letters are its planes' sites from the bottom, with capitals for the anions and a space between layers. Two layers are parallel if the sites run the same way from the first plane of each to its second. The binding energy is against the layers alone on the same lattice, per area of one interface, and a spacing is between the facing planes of atoms. The potential's step is the electrostatic potential in the vacuum above less that below, and so is positive where the dipole points up. An electron's vacuum level is that much higher below than above. The polarisation is the dipole per area, which is ε₀ times the step. The moved electrons are those that cross the middle of a gap as the layers are put together.", "known_errors": ["Against measurements, r²SCAN+rVV10's mean absolute error, as a share of their mean, is 16% for the steps of BN's and four dichalcogenides' parallel stacks of 2 to 6 layers (chiefly Wang et al., arXiv:2108.07659, and Cao et al., arXiv:2407.20303; 14 values, mostly too low; 18% in changes between like cases, with 13 of 16 the right way; mark met); 2.8% for a BN bilayer's steps up to 1.7 GPa (arXiv:2609.30491; 5 values, mostly too high; 13% in changes between like cases, with 10 of 10 the right way; mark met); 6% for the splittings at K between the layers of WSe₂ (2 values; 36% in changes between like cases, with 1 of 1 the right way; mark met); 7% for bilayers' shear modes (10 values, mostly too low; 29% in changes between like cases, with 4 of 4 the right way; mark met); 6% for their breathing modes (7 values, mostly too low; 48% in changes between like cases, with 5 of 5 the right way; mark met); 51% for a shear wall's width in WS₂ (Weston et al., arXiv:1911.12664, who don't define it; 1 value, too high; mark missed); 0.3% for hexagonal layers' lattice constants, against their bulk crystals' (11 values, mostly too high; 2.2% in changes between like cases, with 53 of 53 the right way; mark met); 1.6% for the distances between layers' middles, against their bulk crystals' (13 values, mostly too high; 3.4% in changes between like cases, with 67 of 67 the right way; mark met). The marks are our own, and were set beforehand.", "Barriers and binding energies weren't checked against measurements. In an early sample of these bilayers, the bridge's energy differs from the RPA's by 6% (40 cases, and 30% at worst) in r²SCAN+rVV10, and by 77% (40 cases, mostly above, and 124% at worst) in HSE06-D3(BJ). Neither the RPA nor HSE06-D3(BJ) has its own spacings, on which that energy depends steeply.", "The LDA has no long-range dispersion. Its binding energies in an early sample of bilayers differ from r²SCAN+rVV10's by 34% (144 cases, mostly below, and 50% at worst).", "In an early sample, Quantum ESPRESSO differs from VASP by 7% (47 cases, mostly below, and at worst −9.9 against +1.9 mV) in the step, and 11% (56 cases, mostly below, and 18% at worst) in the bridge's energy. Each such percentage is the sum of the differences' sizes over the sum of the values'. A later case can differ by more than the sample's worst.", "A Janus layer's own step differs between the codes through Quantum ESPRESSO's potentials, which were made for PBE. In one MoSSe layer its step is 11% under VASP's with PseudoDojo's and 5% over with SG15's, while harder potentials move VASP's by under 2%.", "Band edges and gaps weren't checked against measurements. These methods' gaps, HSE06's included, are usually under a free layer's quasiparticle gap."], "layers_from_the_bottom": [{"layer": "BN", "structure": "a flat honeycomb", "r²SCAN+rVV10": {"own_lattice_constant_A": 2.498, "strain_percent": 0.0, "size_of_its_own_step_V": 0.0}}], "symmetry": "The two hollow stackings are each other's mirror images, with the same energy and opposite dipoles. So only the first is listed, and the bridge and the eclipsed stacking have no vertical dipole.", "lattice_constant_A": {"r²SCAN+rVV10": 2.498, "rev-vdW-DF2": 2.509, "optB86b-vdW": 2.51, "LDA": 2.489}, "stackings": {"first hollow": {"sites": "Ab Bc", "spacing_A": {"r²SCAN+rVV10": 2.917, "rev-vdW-DF2": 2.895, "optB86b-vdW": 2.889, "LDA": 2.839}, "potential's_step_mV": {"r²SCAN+rVV10": 288.9, "rev-vdW-DF2": 330.6, "optB86b-vdW": 336.9, "LDA": 368.8, "HSE06-D3(BJ)": 285.7}, "upward_force_left_on_the_upper_layer_eV_per_A_per_cell": {"HSE06-D3(BJ)": -0.003}, "electrons_moved_up_1e12_per_cm2": {"r²SCAN+rVV10": [-8.59]}, "rise_of_the_mean_potential_at_the_atoms_between_the_layers_mV": {"r²SCAN+rVV10": 280.5, "rev-vdW-DF2": 320.3, "rev-vdW-DF2 with spin–orbit coupling": 320.4, "optB86b-vdW": 326.5, "LDA": 357.5, "HSE06": 277.2}, "shear_mode_of_rigid_layers_per_cm": {"r²SCAN+rVV10": 62.6, "rev-vdW-DF2": 61.8, "optB86b-vdW": 62.5, "LDA": 66.0}, "breathing_mode_of_rigid_layers_per_cm": {"r²SCAN+rVV10": 165.4, "rev-vdW-DF2": 164.5, "optB86b-vdW": 165.9, "LDA": 167.2}, "gap_eV": {"r²SCAN+rVV10": 4.96, "rev-vdW-DF2": 4.298, "rev-vdW-DF2 with spin–orbit coupling": 4.298, "optB86b-vdW": 4.306, "LDA": 4.166, "HSE06": 5.67}, "valence_and_conduction_edges_against_the_vacuum_above_eV": {"r²SCAN+rVV10": [-5.882, -0.922], "rev-vdW-DF2": [-5.794, -1.496], "rev-vdW-DF2 with spin–orbit coupling": [-5.794, -1.496], "optB86b-vdW": [-5.755, -1.449], "LDA": [-5.865, -1.698], "HSE06": [-6.414, -0.745]}, "their_places": {"r²SCAN+rVV10": ["K, with 100% and 0% on the layers from the bottom", "M, with 31% and 69% on the layers from the bottom"], "rev-vdW-DF2 with spin–orbit coupling": ["K, with 100% and 0% on the layers from the bottom", "M, with 28% and 72% on the layers from the bottom"], "HSE06": ["K, with 100% and 0% on the layers from the bottom", "M, with 32% and 68% on the layers from the bottom"]}}, "bridge": {"sites": "midway between the hollows", "energy_over_the_first_hollow_meV_per_cell": {"r²SCAN+rVV10": 13.64, "LDA": 14.93, "HSE06-D3(BJ)": 13.56}, "spacing_A": {"r²SCAN+rVV10": 2.948, "LDA": 2.873}, "upward_force_left_on_the_upper_layer_eV_per_A_per_cell": {"HSE06-D3(BJ)": 0.001}}, "eclipsed": {"sites": "Ab Ab", "energy_over_the_first_hollow_meV_per_cell": {"r²SCAN+rVV10": 95.35, "rev-vdW-DF2": 93.86, "optB86b-vdW": 95.9, "LDA": 102.81, "HSE06-D3(BJ)": 91.1}, "spacing_A": {"r²SCAN+rVV10": 3.153, "rev-vdW-DF2": 3.135, "optB86b-vdW": 3.13, "LDA": 3.102}, "upward_force_left_on_the_upper_layer_eV_per_A_per_cell": {"HSE06-D3(BJ)": 0.009}}}, "sliding_between_the_hollows": {"change_in_the_step_from_the_first_to_the_second_mV": {"r²SCAN+rVV10": -577.8, "rev-vdW-DF2": -661.1, "optB86b-vdW": -673.9, "LDA": -737.6, "HSE06-D3(BJ)": -571.3}, "half_the_change_in_polarisation_pC_per_m": {"r²SCAN+rVV10": 2.558, "rev-vdW-DF2": 2.927, "optB86b-vdW": 2.983, "LDA": 3.265, "HSE06-D3(BJ)": 2.529}, "methods_agree_on_that_change's_sign": "yes", "barrier_from_the_lower_hollow_meV_per_cell": {"r²SCAN+rVV10": 13.64, "LDA": 14.93}, "barrier_from_the_lower_hollow_meV_per_A2": {"r²SCAN+rVV10": 2.523, "LDA": 2.782}, "largest_shear_stress_out_of_the_lower_hollow_MPa": {"r²SCAN+rVV10": 869.0, "rev-vdW-DF2": 840.0, "optB86b-vdW": 856.0, "LDA": 961.0}}, "lone_wall_between_opposite_domains": {"model": "These are worked out from each method's sliding curve and the layer's stiffness, by the continuum Frenkel–Kontorova model of two flat sheets that share the strain, and not from a cell with a wall in it. A shear wall runs along the slip, and a tensile one across it. The width is the slip over its steepest gradient.", "layer's_C11_and_C12_N_per_m": {"r²SCAN+rVV10": [304.7, 64.7], "rev-vdW-DF2": [290.0, 63.8], "optB86b-vdW": [289.3, 63.8], "LDA": [299.1, 70.7]}, "shear_wall's_energy_eV_per_nm": {"r²SCAN+rVV10": 1.305, "rev-vdW-DF2": 1.253, "optB86b-vdW": 1.265, "LDA": 1.332}, "shear_wall's_width_nm": {"r²SCAN+rVV10": 3.93, "rev-vdW-DF2": 3.89, "optB86b-vdW": 3.84, "LDA": 3.64}, "tensile_wall's_energy_eV_per_nm": {"r²SCAN+rVV10": 2.079, "rev-vdW-DF2": 2.007, "optB86b-vdW": 2.026, "LDA": 2.155}, "tensile_wall's_width_nm": {"r²SCAN+rVV10": 6.26, "rev-vdW-DF2": 6.22, "optB86b-vdW": 6.16, "LDA": 5.89}}, "r²SCAN+rVV10_along_the_long_diagonal": {"shift_from_the_eclipsed_stacking_A": [0.0, 0.721, 1.442, 1.803, 2.163], "energy_meV_per_cell": [95.35, 49.38, 0.0, 7.44, 13.64], "spacing_A": [3.153, 3.035, 2.917, 2.934, 2.948], "potential's_step_mV": [0.0, 78.7, 288.9, 201.9, 0.0]}, "r²SCAN+rVV10_structure_in_the_first_hollow": {"cell_A": [[2.1632, -1.2489, 0.0], [2.1632, 1.2489, 0.0], [0.0, 0.0, 18.0]], "fractional_positions": {"N": "0.0000 0.0000 0.4189; 0.3333 0.3333 0.5811", "B": "0.3333 0.3333 0.4191; 0.6667 0.6667 0.5810"}}, "run_times": ["r²SCAN+rVV10 relaxation in VASP, 5 runs (2 to 4 atoms): 38 to 429 s each on 8 vCPUs (AMD EPYC, Intel Xeon).", "r²SCAN+rVV10 relaxation in VASP, 6 runs (2 to 4 atoms): 80 to 516 s each on 16 vCPUs (AMD EPYC, Intel Xeon).", "r²SCAN+rVV10 single point and bands in VASP (4 atoms): 67 s on 16 vCPUs (Intel Xeon).", "r²SCAN+rVV10 single points in VASP (4 atoms): 541 s on 8 vCPUs (AMD EPYC).", "rev-vdW-DF2 relaxation in VASP, 9 runs (2 to 4 atoms): 51 to 299 s each on 8 vCPUs (AMD EPYC, Intel Xeon).", "rev-vdW-DF2 single point and bands in VASP (4 atoms): 60 s on 8 vCPUs (Intel Xeon).", "rev-vdW-DF2 single point and bands with spin–orbit coupling in VASP (4 atoms): 157 s on 16 vCPUs (AMD EPYC).", "rev-vdW-DF2 single points in VASP (4 atoms): 201 s on 8 vCPUs (AMD EPYC).", "optB86b-vdW relaxation in VASP, 9 runs (2 to 4 atoms): 48 to 304 s each on 8 vCPUs (AMD EPYC, Intel Xeon).", "optB86b-vdW single point and bands in VASP (4 atoms): 73 s on 8 vCPUs (AMD EPYC).", "optB86b-vdW single points in VASP (4 atoms): 113 s on 8 vCPUs (AMD EPYC).", "LDA relaxation in VASP, 9 runs (2 to 4 atoms): 17 to 226 s each on 8 vCPUs (AMD EPYC).", "LDA single point and bands in VASP (4 atoms): 40 s on 8 vCPUs (AMD EPYC).", "LDA single points in VASP (4 atoms): 107 s on 8 vCPUs (AMD EPYC).", "HSE06-D3(BJ) single point in VASP, 3 runs (4 atoms): 111 to 199 s each on 32 vCPUs (AMD EPYC).", "r²SCAN+rVV10 single points with spin in VASP (4 atoms): 256 s on 8 vCPUs (AMD EPYC).", "r²SCAN+rVV10 single points of the layers, together and alone, in VASP (4 atoms): 180 s on 8 vCPUs (AMD EPYC)."]}